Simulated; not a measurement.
{"formula": "RbLuSe2", "space_group": "P6_3/mmc", "property": "refractive index and optical absorption", "method": {"name": "r²SCAN+rVV10 by independent particles, moved to HSE06's gap, without excitons, local fields, phonons or spin–orbit coupling", "program": "dft", "known_error": "In our tests on 54 crystals with direct gaps over 1.2 eV, it missed the refractive index measured below the gap by 3% on average, while Abbe numbers were about a quarter too high, and absorption near the edge was often only half the measured."}, "notes": ["The onsets share the error of HSE06's gap. In our tests on 150 semiconductors to which it gave 1 to 4 eV, HSE06 missed the measured gap by 0.3 eV on average, and was up to about 1 eV too narrow in ionic ones.", "The remaining notes are on the crystal's structure and ground state.", "The gap in r²SCAN+rVV10 is typically 20 to 30% too narrow, by our tests."], "caution": "Some of these results are doubtful; see the notes after them.", "values": {"refractive_index_at_long_wavelengths": 2.29, "electronic_permittivity": 5.23, "refractive_index_at_589_nm": 2.42, "refractive_index_at_589_nm_by_polarisation": {"across c": 2.46, "along c": 2.34}, "birefringence_at_long_wavelengths": 0.092, "birefringence_at_589_nm": 0.125, "abbe_number": 12, "onset_of_direct_absorption_at_1_per_μm_eV": 3.68, "onset_above_band_gap_eV": 0.86, "onset_of_direct_absorption_at_10_per_μm_eV": 3.75, "direct_absorption_at_589_nm_per_μm": 0, "efficiency_of_an_ideal_solar_cell_0.5_μm_thick_by_direct_absorption_percent": 0.5}, "structure": {"cell": {"a": 4.109, "c": 15.779}, "sites": [["Rb", "2c", "1/3", "2/3", 0.25], ["Lu", "2a", 0, 0, 0], ["Se", "4f", "1/3", "2/3", 0.5971]], "relaxed_in": "r²SCAN+rVV10", "starting_structure": "a calculated one from the Alexandria database"}, "ground_state": {"method": "r²SCAN+rVV10", "program": "dft", "energy_above_hull_meV_per_atom": 0, "magnetic_order": "none"}, "notes_on_the_results": {"notes": ["Every transition is moved up by 0.48 eV, which makes the least direct gap 3.62 eV, as in HSE06. The band gap in HSE06 is 2.81 eV, and without phonons nothing is absorbed between the two.", "The transition across r²SCAN+rVV10's least direct gap, at Γ, is allowed: its Kane energy 2|p|²/m is 1.55 eV, as a mean over polarisations (2.3 across c and 0.00 along c). That is summed over the 4 transitions within about 0.03 eV of the lowest.", "Up to 11 eV, the mean ε₂, smoothed by 0.1 eV, has peaks of 10 at 4.2 eV, 8.3 at 6.8 eV, 8.0 at 7.9 eV and 3.6 at 9.8 eV.", "Sunlight (AM1.5G) offers 3.0 mA/cm² above the band gap of 2.81 eV, of which a film 500 nm thick on a mirror, with no reflection at its front, absorbs 0.2 by direct transitions. With only the radiative loss of a perfect absorber with that gap, a film's efficiency would be 0.5%. With so indirect a gap a real film also absorbs with a phonon's help, as silicon does, and could be far more efficient.", "Spin–orbit coupling, which is left out, narrows the least direct gap by 0.17 eV, and may move the onsets by as much."]}, "run_times": {"this_property": ["HSE06 single point with band energies (8 atoms, 72 k-points, bands at 1 k-point): 10 s on 16 vCPUs (AMD EPYC).", "r²SCAN+rVV10 single point with independent-particle optics (8 atoms, 98 k-points, 118 bands, k·p interpolation between the k-points): 55 s on 4 vCPUs (Intel Xeon).", "r²SCAN+rVV10 single point with independent-particle optics (8 atoms, 98 k-points, 1 k-point for the optics, 28 empty bands): 30 s on 4 vCPUs (Intel Xeon).", "Together these used 8.3 vCPU-minutes."]}}